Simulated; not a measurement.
{"formula": "As2O5", "space_group": "P4_12_12", "property": "point defect", "of": {"defect": "interstitial O"}, "method": {"name": "r²SCAN supercell at one k-point, searched from several starting structures in PBEsol, corrected for its size, and set against HSE06's band edges", "program": "VASP 6.6.1, with our DFT code for the band edges and the permittivity, and pydefect 0.10.1 for the correction"}, "notes": ["Charges from +4 to −2 were calculated, in a supercell of 84 atoms whose images lie 9.8 Å apart. There, at one mean-value k-point, away from Γ, VASP relaxed 31 defect structures with PBEsol, and then, with r²SCAN, the best at each charge that the defect held. A relaxation stops, often at its first step in the second functional, once it is predicted to gain under 4 meV more in the first or 8 meV in the second, and that gain is counted. One that runs out of steps may have up to 50 meV left. The size correction (after Kumagai and Oba) uses a static permittivity of 8.1 to 10.7 by axis.", "Each charge's spin was chosen at a k-point that splits degenerate levels, and in PBEsol unless another came close there, so a higher one may be the true one. Only its likeliest places were calculated, so a lower one may have been missed. Only the nearest neighbours are listed, so longer bonds may be left out.", "The remaining notes are on the crystal's structure and ground state.", "A measured crystal that otherwise matches it is reported with a distortion to a lower symmetry, which the calculated one lacks.", "The gap in r²SCAN is typically 20 to 30% too narrow, by our tests."], "caution": "Some of these results are doubtful; see the notes after them.", "structure": {"cell": {"a": 8.609, "c": 4.634}, "sites": [["As", "4a", 0.0978, 0.0978, 0], ["As", "4a", 0.7159, 0.7159, 0], ["O", "4a", 0.4444, 0.4444, 0], ["O", "8b", 0.0244, 0.7552, 0.6742], ["O", "8b", 0.1554, 0.264, 0.7692]], "relaxed_in": "r²SCAN", "starting_structure": "a measured one from the Crystallography Open Database"}, "values": {"stable_charges": null, "transition_levels": null, "formation_energy_with_fermi_level_at_valence_band_top_eV": null, "formation_energy_with_fermi_level_in_mid_gap_eV": null}, "ground_state": {"method": "r²SCAN", "program": "our DFT code", "energy_above_hull_meV_per_atom": 0, "magnetic_order": "none"}, "notes_on_the_results": {"notes": ["The band edges are HSE06's, by our DFT code, 3.7 eV apart. Aligned by the mean electrostatic potential, HSE06's valence-band top lies 0.91 eV below r²SCAN's, and its conduction-band bottom 0.38 eV above r²SCAN's, whose gap is 2.39 eV with the supercell's settings. Unless it is said below, a deep level stays put while those edges move, so its depth changes by that edge's shift.", "The defect's levels aren't settled, since at a charge of +4 a run didn't finish or didn't settle.", "The study goes on without counting those runs of the defect, so none of the numbers below is settled. As the Fermi level rises through the gap, the defect's charge goes from +3 to +2, then 0, then −1. (+3/+2) lies 0.27 eV above the valence-band top and 3.42 eV below the conduction-band bottom. (+2/0) lies 1.80 eV above the valence-band top and 1.88 eV below the conduction-band bottom. It takes more than one electron at once (negative U), and there the charge +1 lies 0.38 eV higher. (0/−1) lies 3.04 eV above the valence-band top and 0.65 eV below the conduction-band bottom.", "At a charge of −1, with one unpaired electron and 76% of the atoms' spin on one O, it has 1 As at 1.76 Å. At a charge of 0, it has 1 O at 1.42 Å, and one O atom has moved 0.7 Å away from it. At a charge of +2, with two unpaired electrons and 96% of the atoms' spin on two O, it has 1 O at 1.22 Å, and one As atom has moved 1.1 Å away from it. At a charge of +3, with one unpaired electron and 72% of the atoms' spin on two O, it has 1 O at 1.18 Å, and one O atom has moved 1.4 Å towards it.", "Formation energy, not settled: 3.19 eV with the Fermi level in mid-gap (−0.69 eV at the valence-band top and 2.54 eV at the conduction-band bottom), with a chemical potential, counted from the element at 0 K, of −1.03 eV for O, in equilibrium with solid AsO₂ from the Materials Project. By these energies the crystal can't form from O₂ at 1000 K and 1 bar (−1.10 eV for O), so the growth that needs the least of that gas is taken, whether or not it is the best. Where the energy is below zero, the defect would form until it had moved the Fermi level.", "At a charge of +1 the defect can capture a hole from the valence-band top, which frees 2.18 eV. Its luminescence isn't settled, since its levels aren't, so these numbers are only for information. The atoms then move, by 4.6 amu^½ Å in mass-weighted distance, and give 1.52 eV to phonons, so the emission peaks at 0.66 eV. Of that relaxation, 0.32 eV is the correction for the cell's size, mostly for the ions' polarisation beyond it. The motion and its forces are only those within the cell. By the forces that set off that motion, the phonons' mean energy is 57 meV, and so the Huang–Rhys factor is 27. That makes the band 0.69 eV wide at half its height in the cold, and 0.77 eV at 300 K. The two states' parabolas cross 0.07 eV up, which is the classical barrier to capture without light. Any error in HSE06's gap passes into these energies. This capture is at the level (+2/+1), 2.18 eV above the valence-band top and 1.50 eV below the conduction-band bottom. That isn't among the levels above, since the state at a charge of +1 misses being stable by 0.38 eV where it comes nearest. In that state, with one unpaired electron and 96% of the atoms' spin on two O, it has 1 O at 1.32 Å, and one As atom has moved 0.9 Å away from it.", "At a charge of +4 at least one starting structure didn't settle, or rearranged the whole cell, and is left out. That near the valence-band top, and at so high a charge, (+3/+2) may not lie in the gap at all, given the error of the correction for the cell's size."], "on_the_method": {"known_error": "This sort of defect wasn't checked systematically, but donors' levels deeper than 0.1 eV were 0.4 eV from measured ones on average, and anion vacancies' 0.6 eV; formation energies were 0.5 eV off for Schottky and Frenkel pairs, nearly all in halides, and a like calculation of neutral oxygen vacancies was 0.8 eV off."}}, "run_times": {"this_property": ["Our DFT code, r²SCAN single point (28 atoms, 24 k-points): 13 s on 4 vCPUs (AMD EPYC).", "Our DFT code, HSE06 single point (28 atoms, 45 k-points): 75 s on 16 vCPUs (AMD EPYC).", "Our DFT code, r²SCAN single point with band energies (28 atoms, 64 k-points, bands at 4 k-points): 26 s on 4 vCPUs (AMD EPYC).", "Our DFT code, r²SCAN DFPT Γ-point phonons, permittivity and Born charges with their ground state (28 atoms, 54 k-points, further k-points of its own for the field's response): 1.9 min on 16 vCPUs (AMD EPYC).", "pydefect, finite-size charge corrections, 39 runs: 2 to 6 s each on 4 vCPUs, summing to 1.8 min.", "Its runs, timed or not, include those on the perfect crystal, and any on an element, but not those behind its hull of competing phases."]}}